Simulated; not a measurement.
{"material": "amorphous Si₅₂La₃₅Al₁₃ oxynitride with 37% N", "nominal_atomic_percent": {"Al": 5.23, "La": 14.08, "N": 22.11, "O": 37.65, "Si": 20.92}, "how_its_cells_were_made": "The learned potential PET-MAD-S 1.6 cooled 6 melts of about 99 atoms (starting temperature 3800 to 4300 K) at 84 to 95 K/ps, with its pressure corrected to DFT's, to 45% of their starting temperature, and then to 300 K in a few ps. VASP, in r²SCAN+rVV10 without spin, then relaxed each glass's atoms and volume at 0 K. Springs kept the hot anions from pairing. So fast a quench leaves more disorder than a real glass has, and the composition may really crystallise or unmix.", "cells": 6, "density": {"method": "The volume that VASP's r²SCAN+rVV10 gave after the learned potential's quench.", "known_error": "It was 4% from the measured density (root mean square) in 45 oxide glasses and dense films.", "g_per_cm3": 4.33}, "thermal_conductivity": {"method": "Calculated by the harmonic theory of Allen and Feldman, in r²SCAN+rVV10 without spin, by our plane-wave PAW DFT code. That relaxed each cell's atoms again at its volume, to 0.003 eV/Å, and found its force constants by perturbation theory, at 500 eV and Γ. They were interpolated to 4×4×4 wavevectors, with the long-ranged forces of the Born charges. A mode's diffusivity sums its couplings to the others by the heat flux, and we gave that sum's delta function a Gaussian's standard deviation of 1.3 to 1.4 meV, which is four spacings of the lower half of the modes. The modes have Bose–Einstein statistics, and the structure is frozen at every temperature. Anharmonicity, the long free paths of sound waves, any electrons' heat and a film's interfaces are left out.", "known_error": "It usually reads low, and it failed its check on films. For about 55 bulk oxide glasses at room temperature, it gave a median 0.8 of the measured value, and 0.65 to 1.1 for eight in ten. About a quarter of those were measured as diffusivities, which we multiplied by our own heat capacities. For 19 oxide and nitride films the median was 0.8 too, but that range was 0.5 to 1.6, and it predicted the changes between one laboratory's films no better than assuming none. In–Zn and In–Ga–Zn oxides read 0.45 to 0.75, and no oxide of Hf or Zr could be checked. Other temperatures are nearly unchecked, and the cold values can be much lower still, as Si₃N₄'s was at 100 K.", "numerical_tests": "In tests on three to fourteen oxide cells each, other k-points, a higher cutoff or HSE06 moved the value at 300 K by under 2%. Twice the atoms moved Al₂O₃'s by 2%, and SiO₂'s by −1 ± 8%. VASP's force constants, with our own sum, agreed within 3% in two cells.", "at_300_k_w_per_m_k": 0.711, "its_standard_error_over_the_cells": 0.01, "by_cell_at_300_k_w_per_m_k": {"1": 0.73, "2": 0.745, "3": 0.67, "4": 0.716, "5": 0.681, "6": 0.723}, "thermal_diffusivity_at_300_k_mm2_per_s": 0.356, "by_temperature_w_per_m_k": {"100 K": 0.346, "150 K": 0.483, "200 K": 0.583, "250 K": 0.657, "300 K": 0.711, "400 K": 0.783, "500 K": 0.826, "600 K": 0.853}}, "minimum_thermal_conductivity": {"method": "Cahill and Pohl's formula, for comparison, with the speeds of sound from Voigt's averages of VASP's r²SCAN+rVV10 elastic constants. For those a learned potential proposed how the ions follow a strain.", "known_error": "For about 75 oxides and nitrides, the value at 300 K was a median 1.0 times the measured one, and 0.7 to 1.6 for eight in ten. Such cells' Young's moduli average about a fifth under the measured ones, so the speeds are probably a tenth low.", "longitudinal_and_transverse_speeds_km_per_s": [5.59, 3.01], "at_300_k_w_per_m_k": 0.98, "at_high_temperature_w_per_m_k": 1.1}, "thermodynamics": {"method": "Our harmonic sums over the same r²SCAN+rVV10 modes of our DFT code, at constant volume.", "known_error": "They weren't checked against measurements. They leave out anharmonicity, expansion, the glass transition and the configurational entropy.", "heat_capacity_j_per_g_k": {"100 K": 0.184, "150 K": 0.275, "200 K": 0.35, "250 K": 0.412, "300 K": 0.461, "400 K": 0.532, "500 K": 0.577, "600 K": 0.606}, "vibrational_entropy_at_300_k_j_per_k_and_mole_of_atoms": 17.2, "zero_point_energy_mev_per_atom": 86.7}, "vibrations": {"method": "Our sums over the same harmonic r²SCAN+rVV10 modes and Allen–Feldman diffusivities of our DFT code, with the cells pooled. A participation ratio is 1 where all atoms share a mode's energy equally.", "known_error": "They weren't checked against measurements. In four cells of various glasses, VASP's wavenumbers agreed within about 5 cm⁻¹ (root mean square). So small a cell describes the lowest band poorly, and overstates a localised mode's participation ratio.", "columns": ["per cent of the modes", "their mean diffusivity in mm²/s", "per cent of the conductivity at 300 K", "their mean participation ratio at Γ", "per cent of the infrared intensity at Γ, by the Born charges of every cell"], "by_wavenumber_per_cm": {"0 to 100": [8.8, 0.55, 20.1, 0.15, 1.2], "100 to 200": [14.8, 0.404, 24.1, 0.31, 6.0], "200 to 300": [13.2, 0.36, 17.8, 0.42, 6.0], "300 to 400": [12.6, 0.355, 15.0, 0.41, 6.9], "400 to 500": [11.7, 0.339, 11.5, 0.41, 9.8], "500 to 600": [7.8, 0.259, 5.0, 0.35, 6.8], "600 to 700": [5.6, 0.173, 1.9, 0.22, 5.7], "700 to 800": [6.3, 0.138, 1.4, 0.19, 11.9], "800 to 900": [6.8, 0.157, 1.3, 0.15, 17.8], "900 to 1000": [6.7, 0.188, 1.2, 0.14, 15.8], "1000 to 1100": [4.1, 0.168, 0.5, 0.09, 8.7], "1100 to 1200": [1.4, 0.088, 0.1, 0.03, 3.0], "1200 to 1300": [0.1, 0.025, 0.0, 0.02, 0.3]}}, "dielectric_response": {"method": "Perturbation theory in r²SCAN+rVV10 by our DFT code, on a shifted 2×2×2 mesh, with the ions' part from the harmonic modes at Γ. One soft mode can dominate that part in a cell, so these are medians over every cell.", "known_error": "These weren't themselves checked against measurements. In 356 oxide cells both constants were a median 2% above those of a method in VASP, whose static constant erred by about 25% against measured oxides. That one was 1.6 to 1.8 times too high for five of nine films with much La or Zr, and only 0.4 to 0.6 of the four highest measured constants, those of Nb₂O₅, SrTa₂O₆, LaLuO₃ and a bismuth borate.", "electronic_dielectric_constant": 3.74, "static_dielectric_constant": 13.7, "mean_born_charges_e": {"Al": 2.79, "La": 3.99, "N": -2.5, "O": -2.14, "Si": 3.12}}, "run_times": ["r²SCAN+rVV10 relaxation, perturbation theory with a field and Allen–Feldman sums in our DFT code, 6 runs (97 to 102 atoms): 401 to 576 s each on 16 vCPUs (AMD EPYC)."]}